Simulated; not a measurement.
{"formula": "Ga2Se3", "space_group": "C2/m", "property": "band gap", "method": {"name": "HSE06, without phonons or spin–orbit coupling, but for the values that name the coupling", "program": "dft", "known_error": "In our tests on 150 semiconductors to which it gave 1 to 4 eV, HSE06 missed the measured gap by 0.3 eV on average, and was up to about 1 eV too narrow in ionic ones."}, "notes": ["HSE06's band edges were sought on its k-mesh, at points where the ground state's bands lie at or near their edges, and where its own levels pointed to a narrower gap. So a place that symmetry doesn't fix is usually taken from those bands, and is only rough.", "Coordinates of k are in the reciprocal axes of the conventional cell."], "caution": "The crystal's structure or ground state is in some doubt; see the notes after the results.", "structure": {"cell": {"a": 13.476, "b": 3.69, "c": 10.163, "beta": 97.5}, "sites": [["Ga", "4i", 0.1668, 0, 0.414], ["Ga", "4i", 0.3253, 0, 0.9329], ["Se", "4i", 0.1393, 0, 0.9119], ["Se", "4i", 0.3479, 0, 0.4128], ["Se", "4i", 0.4089, 0, 0.7447]], "relaxed_in": "r²SCAN+rVV10", "starting_structure": "a calculated one from the Open Quantum Materials Database"}, "values": {"band_gap_eV": 1.97, "gap_type": "indirect", "valence_top_at": "near k = (0.53, 0, −0.42)", "conduction_bottom_at": "Γ", "least_direct_gap_eV": 2.02, "least_direct_gap_at": "Γ", "band_gap_with_spin_orbit_eV": 1.96}, "measured": ["Measured on Ga2Se3 (β, Cc): band gap 2.04 eV (77 K, indirect, electroabsorption).", "Measured on Ga2Se3 (phase not stated): band gap 1.98 eV.", "Measured on Ga2Se3 (β, Cc): band gap 1.98 eV (300 K, electrical).", "Measured on Ga2Se3 (α, sphalerite, F-43m): smallest direct gap 2.1 eV."], "ground_state": {"method": "r²SCAN+rVV10", "program": "dft", "energy_above_hull_meV_per_atom": 91, "band_gap_eV": 1.55, "magnetic_order": "none"}, "notes_on_the_results": {"notes": ["The gap with spin–orbit coupling is HSE06's, less the 0.01 eV that the coupling takes from the gap in r²SCAN on this structure.", "The remaining notes are on the crystal's structure and ground state.", "The crystal lies 91 meV per atom above another structure of this formula, a measured one (COD 2020137) in space group Cc."]}, "run_times": {"this_property": ["HSE06 single point with band energies (10 atoms, 48 k-points, bands at 3 k-points): 2.4 min on 16 vCPUs (AMD EPYC).", "r²SCAN single point, 2 runs (10 atoms): 13 s (160 k-points) and 15 s (40 k-points) on 4 vCPUs (AMD EPYC).", "r²SCAN single point with band energies (10 atoms, 40 k-points, bands at 99 k-points): 12 s on 16 vCPUs (Intel Xeon).", "r²SCAN single point with band energies (10 atoms, 40 k-points, bands at 25 k-points): 24 s on 4 vCPUs (AMD EPYC).", "r²SCAN+SOC single point with band energies (10 atoms, 40 k-points, with a search for the band edges): 3.3 min on 16 vCPUs (AMD EPYC).", "Together these used 99 vCPU-minutes.", "Of these, the runs added for a study of the band edges with spin–orbit coupling used 60 vCPU-minutes."]}}